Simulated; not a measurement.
{"formula": "Na3PaNp2N6", "space_group": "C2/m", "property": "magnetic ground state among collinear orders", "method": {"name": "r²SCAN", "program": "dft", "known_error": "On compounds of Ce, Yb and the actinides in our tests, it told rightly whether a magnet has a net moment or is an antiferromagnet in 29 of 41, and gave moments to 30 of 43 that have no magnetic order."}, "notes": ["The moments are spins alone, and a site's is that within a sphere whose radius is about 0.4 of its atom's shortest bond.", "A label such as N1 counts that element's sites, in the structure's order.", "The values with spin–orbit coupling rest on a further run, with no atom moved and the spins started along c. All the others leave it out. A small change in an actinide's spin doesn't show that the coupling matters little.", "Few compounds of Pa have been made, so a missing competing phase is likelier than usual.", "A partly filled 5f shell has several states in r²SCAN, and a calculation can end in one that is up to 0.1 eV per atom above the lowest, with another gap and another ranking of the magnetic orders.", "The moments on neptunium are the spins alone, without the orbital moment, which opposes the spin and is usually as large or larger. The real moments on neptunium, and their order, may be quite different, or they may vanish.", "r²SCAN puts the filled 5f levels of neptunium too high and the empty ones too low, so the real gap may be much wider than r²SCAN's.", "With spin–orbit coupling a gap in r²SCAN is usually too narrow, so it needn't be nearer the real one than the gap without."], "caution": "Some of these results are doubtful; see the notes after them.", "values": {"magnetic_order": "ferromagnetic", "kind_of_order_is_decided_in_this_method": false, "net_moment_μB_per_formula_unit": 4.0, "magnetisation_T": 0.25, "site_moments_μB": {"Np": 1.79, "N1": -0.04, "N2": -0.14, "N3": -0.09}, "with_spin_orbit": {"sizes_of_spin_moments_μB": {"Np": 1.63}, "net_spin_moment_μB_per_formula_unit": 3.72}, "without_it_on_the_same_k_points": {"sizes_of_spin_moments_μB": {"Np": 1.79}, "net_spin_moment_μB_per_formula_unit": 4.0}, "list_of_orders": [{"order": "spins opposed in none of the Np–Np pairs at 3.47 Å, none at 5.92 Å and all at 6.00 Å", "energy_meV_per_magnetic_atom": 0.0}, {"order": "parallel spins", "energy_meV_per_magnetic_atom": 0}, {"order": "spins opposed in none of the Np–Np pairs at 3.47 Å, all at 5.92 Å and all at 6.00 Å", "energy_meV_per_magnetic_atom": 0.2}, {"order": "spins opposed in all of the Np–Np pairs at 3.47 Å, none at 5.92 Å and all at 6.00 Å", "energy_meV_per_magnetic_atom": 3.1}]}, "structure": {"cell": {"a": 14.554, "b": 3.627, "c": 7.111, "beta": 102.93}, "sites": [["Na", "2a", 0, 0, 0], ["Na", "4i", 0.3291, 0, 0.663], ["Pa", "2c", 0, 0, 0.5], ["Np", "4i", 0.3314, 0, 0.1674], ["N", "4i", 0.1491, 0, 0.6094], ["N", "4i", 0.1891, 0, 0.0667], ["N", "4i", 0.4777, 0, 0.2718]], "relaxed_in": "r²SCAN", "starting_structure": "a calculated one from the Alexandria database"}, "ground_state": {"method": "r²SCAN", "program": "dft", "energy_above_hull_meV_per_atom": null}, "notes_on_the_results": {"notes": ["By their coarse meshes of k-points, the list's energies can be several meV off.", "The magnetic order is undecided, since the lowest states are too close to rank with confidence. One of them has opposed spins and no net moment, and the values are for another.", "No state is clearly lower than this one, of those found from 20 collinear starts. The list's distances and energies, per Np, are from rougher runs with fewer k-points, on one structure close to the final one. With the two compared states relaxed and with the full k-points, the best other state lies 0.1 meV per Np lower. That is so slight that parallel spins are shown by convention. The gap depends on the order: in r²SCAN and on the same k-points, another state, with opposed spins and no net moment, has a gap that is 0.12 eV wider. In the rougher runs, an opposed order at +3.1 meV per Np has a gap in r²SCAN that is 0.18 eV wider than parallel spins'. The list leaves out further states, from +3.6 up.", "A run with spin–orbit coupling can settle in several states, so it was started both afresh and from the saved density of a run without the coupling. The start from the density gives the values with the coupling, since it ended 62 meV per Np atom below the fresh start, which had a gap of 0.39 eV. These starts can't rule out a still lower state. Each run that read the density was on the DFT code, and its time includes a repeat of the run that saved it."]}}